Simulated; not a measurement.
{"formula": "LuPu2O6", "space_group": "Immm", "property": "electric field gradients and quadrupole couplings", "method": {"name": "r²SCAN+U (U = 1 eV on Pu)", "program": "dft", "known_error": "In our tests on 74 crystals, none a known magnet or with a U, 83 quadrupole couplings lay typically 10% from the measured ones, but small ones can be far off, and in four salts with nearly degenerate d orbitals Fe's Mössbauer splittings were mostly 1.6 to 3 times too large."}, "notes": ["The gradients are for atoms at rest. Vzz is the tensor's principal value of largest size. A coupling is the size of eQVzz/h, for the isotope's tabulated quadrupole moment Q (Stone, IAEA, INDC(NDS)-0833, 2021). A site's number counts its element's sites in the structure's order.", "Spin–orbit coupling is left out, which can move the gradients at and beside Lu and Pu. In our tests it moved some heavy elements' by next to nothing, and Bi's in Bi₂Se₃ by over half.", "The remaining notes are on the crystal's structure and ground state.", "r²SCAN+U can choose the wrong magnetic order, or give one to a crystal that really has none."], "caution": "Some of these results are doubtful; see the notes after them.", "values": {"sites": {"Lu": {"Vzz_1e21_V_per_m2": -2.89, "asymmetry": 0.49, "isotope": "175Lu", "quadrupole_coupling_size_MHz": 244, "highest_NQR_line_MHz": 50.9}, "Pu": {"Vzz_1e21_V_per_m2": null}, "O1": {"Vzz_1e21_V_per_m2": 2.79, "asymmetry": 0.54, "Vzz_axis": "at 18° to its shortest bond (to Pu)", "isotope": "17O", "quadrupole_coupling_size_MHz": 1.73, "highest_NQR_line_MHz": 0.492}, "O2": {"Vzz_1e21_V_per_m2": 1.96, "asymmetry": 0.9, "isotope": "17O", "quadrupole_coupling_size_MHz": 1.22, "highest_NQR_line_MHz": 0.327}}}, "structure": {"cell": {"a": 3.809, "b": 5.314, "c": 11.155}, "sites": [["Lu", "2a", 0, 0, 0], ["Pu", "4i", 0, 0, 0.3344], ["O", "4h", 0, 0.2461, 0.5], ["O", "8l", 0, 0.2529, 0.1686]], "relaxed_in": "r²SCAN+U (U = 1 eV on Pu)", "starting_structure": "a guess, made by putting other elements into another crystal's structure, and relaxing or resizing it with learned potentials"}, "ground_state": {"method": "r²SCAN+U", "program": "dft", "energy_above_hull_meV_per_atom": 3, "magnetic_order": "ferromagnetic"}, "notes_on_the_results": {"notes": ["In 10²¹ V/m², Vzz comes out as +5.74 (asymmetry 0.63) at Pu. That isn't given as a value, since the f shell may be partly filled, and this calculation can't be relied on for which of its orbitals are filled.", "By Löwdin's projections, O1's p orbital along the axis of Vzz holds 1.55 electrons, and the two across it 1.64 each on average; O2's p orbital along the axis of Vzz holds 1.56 electrons, and the two across it 1.62 each on average. These counts move charge from anions to cations, so they compare only between sites with like neighbours, and to about 0.03 electron. In our tests an imbalance of under 0.2 electron followed the gradient poorly.", "At Lu, a coarser mesh of k-points may change the gradient by up to a quarter, or by 0.04 × 10²¹ V/m² where it is small.", "The gradients are those of the magnetic state, whose order, uneven filling of the orbitals or slight distortion can give a site a gradient or an asymmetry that the structure's symmetry forbids. Where it makes a site's atoms differ, the largest is given. Vzz runs from −1.27 to +1.96 at O2. An NQR line leaves out the hyperfine field of that order, which would split it.", "Where the asymmetry is near 1, Vzz's sign and axis say little.", "The remaining notes are on the crystal's structure and ground state.", "The ground state's moments on plutonium are the spins alone, without the orbital moments that spin–orbit coupling brings. The real moments on plutonium, and their order, may be quite different, or they may vanish.", "An order of the f orbitals strains the crystal by up to 1.0% and shifts atoms by up to 0.01 Å, which is averaged out in the structure that is given.", "The electrons with a U may settle in several states, and this is the lowest that a search found in this cell.", "The crystal comes out as a metal with its U, which suits insulators: a U favours moments, and an order of charges or orbitals that would open a gap can be missed."]}, "run_times": {"this_property": ["r²SCAN+U single point with electric field gradients, 2 runs (9 atoms, spin-polarised): 3.5 min (1,728 k-points) and 5.3 min (3,888 k-points) on 16 vCPUs (Intel Xeon).", "r²SCAN+U single point (9 atoms, 960 k-points, spin-polarised): 1.9 min on 16 vCPUs (Intel Xeon).", "Together these used 2.9 vCPU-hours."]}}